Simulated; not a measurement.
{"material": "amorphous SiO₂/largely crystalline HfO₂ with an oxide layer of 50% Bi and 50% Ge", "family": "dipole layers between amorphous silica and largely crystalline hafnia", "design": {"dopant": "Ge", "codopant": "Bi", "share": 50}, "added_cations_1e14_per_cm2": {"Bi": 3.63, "Ge": 3.63}, "method": "Learned potentials made this structure. NEP89 quenched the two films, and PET-MAD relaxed them, and then, with every mass set to 25 u, melted the middle of the stack at 5000 K, held it at 3200 K for 4.5 ps, cooled it to 1400 K in 9 ps and then to 100 K, and relaxed it. r²SCAN at 500 eV (PAW, Γ point, dipole correction) then relaxed it for up to 12 steps, towards 0.12 eV/Å. Atoms tagged 0 stayed where the potentials put them, and those tagged 2 moved as one body. The undoped stacks' and crystalline oxides' values were calculated beforehand in the DFT code, with the same PAW files. A threshold shift is the vacuum step of a blank, which is the same stack with a layer of HfO₂, less this stack's.", "check_against_measurements": "This method missed its check: for six elements, differences between mean shifts were 0.32 V off, where 0.25 was allowed and predicting no change gives 0.44. That supports a large change's direction, and not its size. The other quantities are unchecked. No measured shift was compared for Bi. No measured shift was compared for Ge.", "limits": "There is no silicon channel, gate metal or fixed charge, and the layer was put at the interface by hand. The potentials have no explicit long-range electrostatics. PET-MAD's energies favour large dipoles more than r²SCAN's do, so it probably exaggerates differences between layers. The slab's free faces can set its gap. The melt's height is fixed by an assumed volume for each oxide, which the added thickness mostly repeats.", "note": "This is one small glass. Its step scatters from glass to glass by 0.6 to 1.2 V, depending on the layer, so only the mean of many is a prediction. A state's shares are as the DFT code divides it among the atoms, and another division would give other shares.", "zero_of_the_shifts": "The blank only adds HfO₂ to HfO₂, which should shift nothing, yet its vacuum step lies 0.26 ± 0.05 V from that of the stack with no layer, for an unknown cause. So the zero of these shifts is unsure by about that much, and those from the blank were mostly more negative than the measured ones.", "threshold_shift_of_all_cells_V": {"mean": -0.493, "standard_error": 0.067, "cells": 128, "mean_from_the_stack_with_no_layer": -0.228}, "r2SCAN": {"vacuum_step_hafnia_less_silica_eV": -2.191, "slab_gap_eV": 3.425, "highest_filled_state_shares": {"O": 0.82, "Si": 0.02, "Hf": 0.02, "Ge": 0.01, "Bi": 0.14}, "lowest_empty_state_shares": {"O": 0.41, "Si": 0.01, "Hf": 0.03, "Ge": 0.02, "Bi": 0.53}, "threshold_shift_V": 0.671, "largest_force_left_eV_per_angstrom": 0.098, "dopants": {"Bi": {"effective_coordination_number": 3.51, "oxygen_bond_angstrom": 2.198, "share_of_its_oxygens_on_Si": 0.38, "share_of_its_oxygens_on_Hf": 0.54}, "Ge": {"effective_coordination_number": 4.11, "oxygen_bond_angstrom": 1.773, "share_of_its_oxygens_on_Si": 0.06, "share_of_its_oxygens_on_Hf": 0.81}}, "Si_O_Si_bridges": 44, "oxygens_on_one_Si": 8, "O_O_bonds": 0}, "structure_from_the_learned_potentials": {"cell_angstrom": [10.5, 10.5, 30.0], "elements": "O Si O Si O O O Si O O Si Si O O Si Si O Si O Si O O O O O O Si O O Si Si O Si O O O O O O O O O Si O Si Si Si Si O O O O O O O O Si Si O O O O Si Si O O Si O O O O Si O O Hf O Hf O O O O O O O Hf Hf O Hf O O O O O O O O O O O Hf O Hf O O O Hf Hf O Hf O Hf O O O O Hf O O O O O Hf Hf Hf O Hf O Hf O O O O O Hf Hf O Hf Hf Hf O Hf O Hf O O O Ge Ge O O O O O Bi O O Bi O Ge Bi O Ge O O O Bi", "tags": "1001101011100111000101100011100111001000000110010111100010001011001111101211211111111112221221112222222121112221222121212221111122212112222111221111111111111111111111", "positions_angstrom": [[1.227, 8.683, 17.055], [8.084, 5.656, 6.866], [2.458, 1.23, 8.063], [0.025, 1.221, 12.459], [4.064, 6.307, 10.258], [4.621, 7.228, 5.772], [2.51, 2.913, 10.12], [8.967, 0.831, 7.451], [3.551, 6.95, 12.901], [6.048, 8.105, 10.82], [3.204, 3.504, 11.449], [7.81, 8.662, 7.068], [7.625, 8.585, 8.701], [8.205, 6.718, 10.829], [3.005, 6.371, 11.509], [6.629, 9.246, 9.816], [8.011, 5.58, 8.495], [2.859, 3.557, 6.034], [8.404, 7.239, 6.54], [7.098, 7.341, 11.818], [5.014, 1.647, 7.509], [7.909, 8.499, 12.701], [1.06, 0.957, 13.622], [6.356, 9.006, 6.436], [0.539, 3.223, 8.231], [4.599, 8.04, 8.235], [6.027, 2.735, 11.445], [10.072, 2.783, 12.427], [6.606, 6.369, 12.97], [5.016, 5.669, 6.186], [3.93, 6.607, 8.661], [7.376, 10.291, 10.838], [1.224, 7.399, 9.479], [2.462, 4.877, 11.807], [9.648, 1.973, 6.502], [4.716, 5.544, 7.764], [0.607, 0.75, 10.991], [10.43, 6.488, 9.219], [6.643, 5.344, 6.102], [5.637, 10.237, 9.025], [2.336, 6.854, 8.419], [2.965, 3.714, 7.645], [6.07, 1.26, 8.656], [7.453, 3.308, 11.892], [3.077, 7.635, 14.306], [10.417, 3.417, 6.712], [4.815, 8.59, 6.706], [8.505, 9.757, 11.877], [9.85, 0.458, 8.745], [9.628, 9.184, 10.876], [9.112, 0.422, 12.792], [3.037, 2.45, 12.667], [1.743, 7.234, 11.003], [3.967, 4.629, 5.439], [7.546, 1.38, 8.009], [0.984, 8.976, 9.311], [4.321, 2.047, 13.583], [3.644, 0.997, 6.921], [3.87, 9.921, 6.49], [9.304, 4.615, 6.482], [4.802, 3.811, 11.347], [1.226, 3.705, 5.73], [9.024, 5.837, 9.763], [8.952, 3.922, 12.089], [8.76, 9.914, 6.663], [3.258, 1.998, 5.674], [0.054, 10.128, 9.94], [4.014, 0.883, 14.665], [6.065, 2.188, 9.941], [9.394, 4.518, 10.636], [3.074, 7.569, 18.957], [2.073, 2.758, 8.597], [1.206, 4.596, 17.103], [3.235, 9.097, 22.74], [5.007, 3.608, 19.241], [6.776, 5.122, 15.593], [1.482, 7.983, 23.025], [1.419, 7.66, 20.916], [1.372, 2.39, 20.776], [3.377, 4.852, 18.846], [1.382, 10.391, 20.56], [3.136, 10.042, 18.875], [4.955, 2.377, 20.947], [3.204, 2.353, 18.952], [3.141, 0.973, 20.365], [1.635, 3.768, 19.074], [4.964, 7.712, 20.769], [10.233, 0.07, 24.128], [8.482, 4.167, 24.554], [4.981, 4.167, 24.561], [8.388, 5.288, 20.66], [8.484, 1.361, 24.503], [1.485, 9.421, 24.552], [1.619, 5.09, 20.657], [5.154, 7.308, 17.508], [6.759, 2.235, 19.277], [10.232, 9.097, 22.738], [8.482, 9.419, 24.554], [4.982, 6.61, 24.504], [3.234, 5.317, 24.13], [10.23, 1.32, 22.543], [3.235, 0.066, 24.13], [1.48, 6.611, 24.497], [8.693, 2.551, 20.953], [1.479, 1.363, 24.5], [10.16, 0.986, 20.501], [8.372, 3.702, 19.293], [10.054, 1.929, 18.75], [6.733, 0.068, 24.13], [3.235, 3.847, 22.739], [8.481, 2.732, 23.028], [9.88, 9.661, 19.224], [6.729, 3.848, 22.74], [3.234, 1.32, 22.548], [4.983, 9.418, 24.557], [7.864, 6.289, 14.569], [6.727, 6.571, 22.548], [9.749, 6.224, 15.705], [6.73, 9.099, 22.738], [5.033, 5.157, 20.723], [10.232, 6.569, 22.544], [8.481, 7.983, 23.028], [6.731, 5.316, 24.132], [0.884, 6.738, 16.706], [4.889, 3.325, 14.398], [10.329, 6.134, 20.463], [8.655, 7.754, 20.896], [1.401, 8.816, 19.111], [1.486, 4.169, 24.554], [3.234, 6.57, 22.546], [4.986, 1.361, 24.506], [5.191, 10.474, 20.264], [8.484, 6.608, 24.498], [4.758, 8.784, 18.924], [3.28, 6.262, 20.444], [10.234, 3.845, 22.739], [4.983, 7.98, 23.029], [1.484, 2.731, 23.026], [10.234, 5.317, 24.127], [6.684, 4.864, 18.879], [6.677, 6.34, 20.371], [7.244, 7.997, 15.492], [4.982, 2.73, 23.03], [6.731, 1.322, 22.546], [10.211, 4.467, 19.246], [4.465, 8.212, 14.934], [5.695, 8.268, 16.165], [9.292, 1.625, 17.174], [8.732, 3.357, 17.045], [5.532, 1.626, 12.55], [8.958, 4.909, 13.38], [0.238, 7.013, 18.702], [6.944, 8.218, 19.102], [1.959, 0.044, 15.24], [2.068, 8.855, 14.026], [2.371, 6.565, 15.322], [10.314, 3.915, 15.545], [5.421, 9.85, 17.067], [6.472, 1.135, 20.647], [6.074, 1.236, 16.172], [8.012, 0.1, 20.569], [8.326, 9.051, 19.744], [0.061, 1.649, 16.02], [7.939, 0.574, 17.154], [5.25, 3.021, 17.213], [4.785, 4.721, 15.931]]}, "structure_after_r2SCAN": {"cell_angstrom": [10.5, 10.5, 30.0], "elements": "O Si O Si O O O Si O O Si Si O O Si Si O Si O Si O O O O O O Si O O Si Si O Si O O O O O O O O O Si O Si Si Si Si O O O O O O O O Si Si O O O O Si Si O O Si O O O O Si O O Hf O Hf O O O O O O O Hf Hf O Hf O O O O O O O O O O O Hf O Hf O O O Hf Hf O Hf O Hf O O O O Hf O O O O O Hf Hf Hf O Hf O Hf O O O O O Hf Hf O Hf Hf Hf O Hf O Hf O O O Ge Ge O O O O O Bi O O Bi O Ge Bi O Ge O O O Bi", "tags": "1001101011100111000101100011100111001000000110010111100010001011001111101211211111111112221221112222222121112221222121212221111122212112222111221111111111111111111111", "positions_angstrom": [[1.164, 8.552, 16.95], [8.084, 5.656, 6.866], [2.458, 1.23, 8.063], [0.053, 1.185, 12.449], [4.064, 6.274, 10.246], [4.621, 7.228, 5.772], [2.517, 2.928, 10.116], [8.967, 0.831, 7.451], [3.592, 6.952, 12.848], [6.057, 8.092, 10.805], [3.214, 3.494, 11.451], [7.81, 8.662, 7.068], [7.625, 8.585, 8.701], [8.227, 6.7, 10.833], [3.006, 6.348, 11.489], [6.632, 9.248, 9.815], [8.011, 5.58, 8.495], [2.859, 3.557, 6.034], [8.404, 7.239, 6.54], [7.101, 7.323, 11.798], [5.014, 1.647, 7.509], [7.911, 8.475, 12.693], [1.112, 0.932, 13.593], [6.356, 9.006, 6.436], [0.539, 3.223, 8.231], [4.599, 8.04, 8.235], [6.032, 2.712, 11.436], [10.077, 2.742, 12.42], [6.607, 6.34, 12.942], [5.016, 5.669, 6.186], [3.93, 6.607, 8.661], [7.382, 10.282, 10.849], [1.224, 7.398, 9.474], [2.472, 4.86, 11.843], [9.648, 1.973, 6.502], [4.716, 5.544, 7.764], [0.621, 0.73, 10.978], [10.43, 6.488, 9.219], [6.643, 5.344, 6.102], [5.637, 10.237, 9.025], [2.336, 6.854, 8.419], [2.965, 3.714, 7.645], [6.07, 1.26, 8.656], [7.466, 3.259, 11.888], [3.102, 7.613, 14.248], [10.417, 3.417, 6.712], [4.815, 8.59, 6.706], [8.514, 9.732, 11.875], [9.85, 0.458, 8.745], [9.63, 9.17, 10.865], [9.154, 0.373, 12.798], [3.044, 2.41, 12.64], [1.74, 7.207, 10.996], [3.967, 4.629, 5.439], [7.546, 1.38, 8.009], [0.984, 8.976, 9.311], [4.331, 1.998, 13.54], [3.644, 0.997, 6.921], [3.87, 9.921, 6.49], [9.304, 4.615, 6.482], [4.813, 3.799, 11.369], [1.226, 3.705, 5.73], [9.03, 5.825, 9.753], [8.964, 3.879, 12.042], [8.76, 9.914, 6.663], [3.258, 1.998, 5.674], [0.05, 10.121, 9.929], [4.03, 0.838, 14.63], [6.06, 2.204, 9.924], [9.392, 4.48, 10.592], [3.001, 7.364, 18.812], [2.073, 2.758, 8.597], [1.177, 4.427, 16.961], [3.151, 8.869, 22.596], [4.927, 3.41, 19.117], [6.822, 5.047, 15.524], [1.399, 7.755, 22.881], [1.347, 7.444, 20.785], [1.305, 2.184, 20.65], [3.309, 4.653, 18.711], [1.311, 10.19, 20.444], [3.063, 9.85, 18.752], [4.878, 2.166, 20.808], [3.132, 2.152, 18.819], [3.062, 0.776, 20.231], [1.56, 3.565, 18.927], [4.882, 7.499, 20.629], [10.15, -0.158, 23.984], [8.398, 3.94, 24.41], [4.897, 3.939, 24.418], [8.314, 5.08, 20.517], [8.401, 1.134, 24.359], [1.402, 9.194, 24.408], [1.543, 4.879, 20.507], [5.072, 7.195, 17.329], [6.683, 2.014, 19.126], [10.149, 8.869, 22.595], [8.398, 9.191, 24.41], [4.899, 6.382, 24.36], [3.151, 5.089, 23.986], [10.146, 1.092, 22.4], [3.151, -0.162, 23.987], [1.396, 6.383, 24.353], [8.611, 2.335, 20.801], [1.395, 1.135, 24.357], [10.088, 0.773, 20.364], [8.302, 3.505, 19.142], [10.06, 1.739, 18.624], [6.65, -0.16, 23.986], [3.152, 3.62, 22.595], [8.398, 2.504, 22.884], [9.81, 9.458, 19.107], [6.645, 3.62, 22.597], [3.151, 1.092, 22.404], [4.9, 9.19, 24.414], [7.894, 6.239, 14.507], [6.644, 6.343, 22.404], [9.774, 6.123, 15.602], [6.647, 8.871, 22.594], [4.968, 4.951, 20.587], [10.149, 6.342, 22.4], [8.398, 7.755, 22.884], [6.648, 5.088, 23.988], [0.906, 6.603, 16.598], [4.909, 3.276, 14.34], [10.263, 5.927, 20.314], [8.575, 7.552, 20.748], [1.335, 8.633, 18.993], [1.402, 3.941, 24.41], [3.15, 6.343, 22.403], [4.903, 1.133, 24.362], [5.113, 10.266, 20.149], [8.401, 6.38, 24.354], [4.68, 8.6, 18.8], [3.205, 6.052, 20.299], [10.15, 3.618, 22.595], [4.899, 7.752, 22.885], [1.401, 2.504, 22.883], [10.15, 5.089, 23.983], [6.614, 4.673, 18.734], [6.614, 6.129, 20.221], [7.256, 7.935, 15.454], [4.898, 2.502, 22.887], [6.648, 1.094, 22.402], [10.137, 4.275, 19.093], [4.473, 8.278, 14.83], [5.69, 8.22, 16.067], [9.293, 1.432, 17.046], [8.666, 3.144, 16.928], [5.54, 1.574, 12.511], [8.982, 4.882, 13.314], [0.199, 6.82, 18.569], [6.863, 8.012, 18.963], [1.982, -0.02, 15.203], [2.03, 8.787, 13.99], [2.461, 6.505, 15.269], [10.267, 3.779, 15.424], [5.408, 9.766, 17.02], [6.404, 0.922, 20.506], [6.066, 1.129, 16.099], [7.932, -0.112, 20.43], [8.246, 8.849, 19.59], [0.113, 1.538, 15.953], [7.97, 0.356, 16.996], [5.196, 2.89, 17.108], [4.825, 4.661, 15.876]]}, "run_times": ["melt and quench of 2 cells with the learned potential PET-MAD, 64 runs (166 atoms): 2,166 to 7,622 s each on 4 vCPUs (AMD EPYC, Intel Xeon).", "r²SCAN relaxation, 128 runs (166 atoms): 136 to 1,329 s each on 16 vCPUs (AMD EPYC, Intel Xeon).", "HSE06 single point, 4 runs (166 atoms): 404 to 640 s each on 16 vCPUs (AMD EPYC, Intel Xeon)."]}